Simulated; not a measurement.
{"formula": "Mg4Ni2In3", "space_group": "C2/m", "property": "Bader charges", "method": {"name": "r²SCAN, with Bader's analysis of the density", "program": "our DFT code", "known_error": "In our tests on over 100 crystals, our DFT code's and VASP's mean charges of an element differed by 0.01 e in the median, and by about 0.3 e at most, in perchlorates, where our DFT code's match a calculation with all the electrons."}, "notes": ["Sites are numbered by element in the order of the structure's list, and are given only where an element's atoms differ by 0.05 e or more.", "A Bader charge is not an oxidation state: in a salt it's usually smaller, and in an alloy it also counts how the atoms share the space.", "Our own script averages the atoms' charges, and gives any maximum of the density on a bond between two like atoms of a non-metal or metalloid to those atoms.", "Electrons between the atoms, as in an electride, count as an atom's unless the density has a maximum there."], "values": {"mean_charges_e": {"Mg": 1.49, "Ni": -1.57, "In": -0.93}, "charges_of_unlike_sites_e": {"In1": -0.4, "In2": -1.2}, "mean_basin_volumes_Å3": {"Mg": 7.2, "Ni": 24.9, "In": 31.0}}, "structure": {"cell": {"a": 13.8, "b": 4.384, "c": 5.723, "beta": 97.47}, "sites": [["Mg", "4i", 0.217, 0, 0.1685], ["Mg", "4i", 0.4167, 0, 0.6485], ["Ni", "4i", 0.4054, 0, 0.1076], ["In", "2a", 0, 0, 0], ["In", "4i", 0.145, 0, 0.6603]], "relaxed_in": "r²SCAN", "starting_structure": "a calculated one from the Alexandria database"}, "ground_state": {"method": "r²SCAN", "program": "our DFT code", "energy_above_hull_meV_per_atom": 25, "magnetic_order": "none"}, "run_times": {"this_property": ["Our DFT code, r²SCAN single point with Bader charges (9 atoms, 576 k-points): 16 s on 16 vCPUs (AMD EPYC)."]}}